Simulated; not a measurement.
{"formula": "CsInPo2", "space_group": "I4/mcm", "property": "spin–orbit splittings at the band edges", "method": {"name": "r²SCAN with spin–orbit coupling", "program": "dft", "known_error": "In our tests on 11 semiconductors with no atom heavier than tellurium, r²SCAN's split-off energies were typically 5% under the measured ones (in Carrier and Wei, arXiv:cond-mat/0403409), while its gaps are usually too narrow, and its spin splittings have had only one test against measurement (Sakano et al., arXiv:1205.3005)."}, "notes": ["The bands, and so the gap, were made self-consistent with spin–orbit coupling, with no atom moved.", "The crystal has an inversion, which with time reversal keeps every level twofold, so no band's spins are split.", "Coordinates of k are in the reciprocal axes of the conventional cell.", "The remaining notes are on the crystal's structure and ground state.", "Nearly all the compounds of Po from which the hull is built are copies of like elements' compounds, so a missing competing phase is likelier than usual.", "Without spin–orbit coupling, the gap in r²SCAN+rVV10 of a compound of Pb, Bi or Po can be far wider than the real one, as it is in PbTe and Bi₂Te₃.", "With spin–orbit coupling a gap in r²SCAN+rVV10 is usually too narrow, so it needn't be nearer the real one than the gap without."], "structure": {"cell": {"a": 9.282, "c": 7.63}, "sites": [["Cs", "4a", 0, 0, 0.25], ["In", "4b", 0, 0.5, 0.25], ["Po", "8h", 0.1688, 0.6688, 0]], "relaxed_in": "r²SCAN+rVV10", "starting_structure": "a guess, made by putting other elements into another crystal's structure, with its cell estimated from like compounds, by learned potentials and a fit to DFT's volumes"}, "values": {"r²SCAN_gap_without_the_coupling_eV": 1.13, "r²SCAN_gap_with_the_coupling_eV": 0.47, "valence_top_at": "Γ", "conduction_bottom_at": "zone-boundary point k = (1, 0, 0)", "valence_spin_splitting_meV": 0, "valence_spin_splitting_coefficient_α_eV_Å": 0, "conduction_spin_splitting_meV": 0, "conduction_spin_splitting_coefficient_α_eV_Å": 0}, "ground_state": {"method": "r²SCAN+rVV10", "program": "dft", "energy_above_hull_meV_per_atom": 0, "magnetic_order": "none"}, "notes_on_the_results": {"notes": ["Without the coupling, the valence edge at Γ has three levels within 294 meV. With it, the second pair of levels there lies 204 meV lower than the first, and the third 1.30 eV lower. The closest fit to one threefold level has a split-off energy of 1.17 eV. That doesn't count as a value, since without the coupling another level lies 500 meV lower, and the coupling here may be strong enough to mingle the two.", "Without the coupling, the conduction edge isn't a threefold level that lies clear of the other bands, so it gets no split-off energy."]}, "run_times": {"this_property": ["r²SCAN single point, 2 runs (8 atoms): 8 s (3×3×3 k-mesh) and 13 s (5×5×5 k-mesh) on 4 vCPUs (Intel Xeon).", "r²SCAN single point with band energies, 3 runs (8 atoms, 3×3×3 k-mesh): from 8 s (bands at 18 k-points) to 11 s (bands at 37 k-points) on 4 vCPUs (AMD EPYC), summing to 27 s.", "r²SCAN+SOC single point with band energies (8 atoms, 3×3×3 k-mesh, with a search for the band edges over many further k-points): 1.7 min on 16 vCPUs (AMD EPYC).", "Together these used 30 vCPU-minutes."]}}